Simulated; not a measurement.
{"formula": "Ca3GaN3", "space_group": "P6_3/m", "property": "large polarons", "method": {"name": "r²SCAN, by Fröhlich's model and Feynman's solution of it, from the band masses, the Born charges and the vibrations at Γ", "program": "dft", "known_error": "In our tests on six simple semiconductors and halides, the electrons' coupling lay within 20% of the value that follows from measurements in five (listed by Devreese, arXiv:cond-mat/0004497) and was half of it in CuCl (whose measured phonon we took from memory), and holes, edges of d or f bands and compounds of Pb, Bi or Po weren't tested."}, "notes": ["Masses are in electron masses, at the polar phonons' energy from each band edge, and α is the Fröhlich coupling. The model leaves out short-range forces, which can trap a carrier whatever its α.", "The remaining notes are on the crystal's structure and ground state.", "The gap in r²SCAN is typically 20 to 30% too narrow, by our tests."], "caution": "Some of these results are doubtful; see the notes after them.", "structure": {"cell": {"a": 7.157, "c": 5.05}, "sites": [["Ca", "6h", 0.3515, 0.069, 0.25], ["Ga", "2c", "1/3", "2/3", 0.25], ["N", "6h", 0.0832, 0.6934, 0.25]], "relaxed_in": "r²SCAN", "starting_structure": "a calculated one from the Materials Project"}, "values": {"electron_frohlich_coupling": 0.782, "electron_polaron_binding_meV": 48, "electron_polaron_mass_m_e": 0.31, "hole_frohlich_coupling": null, "hole_polaron_binding_meV": null, "hole_polaron_mass_m_e": null, "mean_longitudinal_polar_phonon_meV": 61}, "ground_state": {"method": "r²SCAN", "program": "dft", "energy_above_hull_meV_per_atom": 0, "magnetic_order": "none"}, "notes_on_the_results": {"notes": ["ε∞ is 5.83 and ε₀ is 13.6, and 1/ε∞ − 1/ε₀, as a mean over directions, is 0.0990. The longitudinal polar modes that screen most lie between 43 and 83 meV.", "Electrons, at Γ: the conductivity mass is 0.27, and α uses ⟨√m⟩² = 0.27. Summed over the polar modes, α is 0.78, and with a mean phonon of 61 meV the length √(ħ/2mω) is 15.2 Å. The polaron is bound by 48.3 meV, and its mass is 0.31.", "Holes, at M: the conductivity mass is 1.8, and α uses ⟨√m⟩² = 2.5. Summed over the polar modes, α is 2.23, and with a mean phonon of 63 meV the length √(ħ/2mω) is 4.9 Å. The polaron is bound by 145 meV, and its mass is 4.1. With the band's anisotropy, the coupling adds to the polaron's mass, to first order, as α = 3.96 would in a round band. By direction and band, the masses run from about 0.70 to 38 or more, so one mass stands for them only roughly. So heavy a carrier, with so short a length, may really be a small polaron, which this model doesn't describe. The band is no ellipsoid, and by a rough estimate its warping could change the polaron's mass by over a fifth. None of these numbers for the holes counts as a value, since in some directions their band turns back short of the energy at which its mass is fitted, so that the fitted masses jump from one direction to the next.", "Each band within 0.12 eV of an edge is calculated out to 0.4 Å⁻¹ from it, and interpolated smoothly between the calculated directions. The conductivity mass is from the carriers' mean squared speed in those bands, by Boltzmann's weights. Their kT is set to two fifths of the phonons' energy, so that a parabolic band's current would be carried at that energy.", "For the coupling and the range of masses, a band is taken as a parabola in each direction, which understates α and the polaron's mass where it flattens further out. Where it doesn't reach the phonons' energy, the parabola is fitted where it comes nearest to that, and is rough. In the coupling, a split-off band counts by its Boltzmann factor at 300 K, or is left out if it's over 0.04 eV away and flat in some direction. A polaron's mass is the conductivity mass times the factor that Feynman's whole solution gives for the ellipsoid that best fits its band.", "With so narrow a calculated gap, ε∞ and a light band's mass can be far off, and the polarons' values with them.", "The remaining notes are on the crystal's structure and ground state.", "Learned potentials relaxed some other structures of this formula and put them higher, and DFT didn't calculate them, so one may still be lower."]}, "run_times": {"this_property": ["r²SCAN DFPT Γ-point phonons, permittivity and Born charges with their ground state (14 atoms, 96 k-points, further k-points of its own for the field's response): 48 s on 16 vCPUs (AMD EPYC).", "r²SCAN single point with band energies (14 atoms, 80 k-points, bands at 49 k-points): 15 s on 4 vCPUs (AMD EPYC).", "r²SCAN single point with band energies (14 atoms, 80 k-points, bands at 91 k-points): 13 s on 16 vCPUs (AMD EPYC).", "Together these used 17 vCPU-minutes."]}}